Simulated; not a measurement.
{"material": "amorphous SiO₂/largely crystalline HfO₂ with an oxide layer of 75% La and 25% Ac", "family": "dipole layers between amorphous silica and largely crystalline hafnia", "design": {"dopant": "Ac", "codopant": "La", "share": 75}, "added_cations_1e14_per_cm2": {"Ac": 1.81, "La": 5.44}, "method": "Learned potentials made this structure. NEP89 quenched the two films, and PET-MAD relaxed them, and then, with every mass set to 25 u, melted the middle of the stack at 5000 K, held it at 3200 K for 4.5 ps, cooled it to 1400 K in 9 ps and then to 100 K, and relaxed it. r²SCAN at 500 eV (PAW, Γ point, dipole correction) then relaxed it for up to 12 steps, towards 0.12 eV/Å. Atoms tagged 0 stayed where the potentials put them, and those tagged 2 moved as one body. The undoped stacks' and crystalline oxides' values were calculated beforehand in the DFT code, with the same PAW files. A threshold shift is the vacuum step of a blank, which is the same stack with a layer of HfO₂, less this stack's.", "check_against_measurements": "This method missed its check: for six elements, differences between mean shifts were 0.32 V off, where 0.25 was allowed and predicting no change gives 0.44. That supports a large change's direction, and not its size. The other quantities are unchecked. No measured shift was compared for Ac.", "limits": "There is no silicon channel, gate metal or fixed charge, and the layer was put at the interface by hand. The potentials have no explicit long-range electrostatics. PET-MAD's energies favour large dipoles more than r²SCAN's do, so it probably exaggerates differences between layers. The slab's free faces can set its gap. The melt's height is fixed by an assumed volume for each oxide, which the added thickness mostly repeats.", "note": "This is one small glass. Its step scatters from glass to glass by 0.6 to 1.2 V, depending on the layer, so only the mean of many is a prediction. A state's shares are as the DFT code divides it among the atoms, and another division would give other shares.", "zero_of_the_shifts": "The blank only adds HfO₂ to HfO₂, which should shift nothing, yet its vacuum step lies 0.26 ± 0.05 V from that of the stack with no layer, for an unknown cause. So the zero of these shifts is unsure by about that much, and those from the blank were mostly more negative than the measured ones.", "threshold_shift_of_all_cells_V": {"mean": -0.598, "standard_error": 0.068, "cells": 128, "mean_from_the_stack_with_no_layer": -0.333}, "r2SCAN": {"vacuum_step_hafnia_less_silica_eV": -1.248, "slab_gap_eV": 4.382, "highest_filled_state_shares": {"O": 0.95, "Si": 0.0, "Hf": 0.04, "Ac": 0.0, "La": 0.0}, "lowest_empty_state_shares": {"O": 0.52, "Si": 0.02, "Hf": 0.13, "Ac": 0.15, "La": 0.19}, "threshold_shift_V": 0.297, "largest_force_left_eV_per_angstrom": 0.117, "dopants": {"Ac": {"effective_coordination_number": 6.08, "oxygen_bond_angstrom": 2.55, "share_of_its_oxygens_on_Si": 0.42, "share_of_its_oxygens_on_Hf": 0.58}, "La": {"effective_coordination_number": 5.13, "oxygen_bond_angstrom": 2.413, "share_of_its_oxygens_on_Si": 0.54, "share_of_its_oxygens_on_Hf": 0.46}}, "Si_O_Si_bridges": 42, "oxygens_on_one_Si": 12, "O_O_bonds": 0}, "structure_from_the_learned_potentials": {"cell_angstrom": [10.5, 10.5, 30.0], "elements": "O O O O Si O O Si O O O Si O O Si O O Si O O O O O O O O O O Si O Si O Si O O Si O Si O O O O Si O Si O O Si O O Si Si Si O O Si O O O O O Si Si O Si Si O Si Si Si O O O O O O O O O O Hf Hf Hf Hf Hf O Hf O O Hf Hf O O O O O O O O Hf O O O Hf Hf O Hf O O Hf Hf O Hf O O Hf O O O O O O Hf O O Hf Hf Hf O O Hf Hf Hf O Hf O O O O O O O O O O Ac La O O La La O La O Ac O O O La O O O O La", "tags": "01000010101100001000110010110110011101110110101010101000111111100011011021212121222121112212122222112212122111122221211112211211211122221111122111111111111111111111", "positions_angstrom": [[1.927, 1.31, 7.863], [7.751, 8.452, 12.421], [3.949, 4.829, 6.092], [0.362, 1.265, 5.742], [1.901, 1.433, 6.23], [4.692, 8.739, 5.607], [7.619, 6.352, 14.026], [2.369, 4.428, 6.222], [2.694, 3.751, 11.614], [0.579, 6.617, 7.665], [8.97, 6.006, 11.809], [6.026, 6.739, 10.408], [9.398, 4.539, 7.443], [5.057, 4.369, 8.292], [8.849, 8.543, 6.287], [2.846, 0.21, 5.715], [1.254, 1.683, 12.457], [0.757, 1.27, 8.979], [10.086, 7.746, 5.566], [2.122, 8.178, 6.086], [9.37, 10.39, 11.975], [0.021, 3.865, 11.955], [7.41, 8.107, 5.654], [7.438, 3.297, 8.668], [5.486, 2.747, 10.476], [5.612, 6.641, 6.901], [5.025, 7.738, 9.579], [1.338, 9.596, 12.227], [5.364, 5.053, 6.861], [1.061, 6.206, 12.166], [6.754, 9.116, 16.388], [6.166, 9.104, 7.726], [8.04, 3.655, 7.191], [5.824, 10.282, 17.008], [0.064, 5.282, 9.773], [8.569, 8.345, 9.445], [9.86, 1.13, 8.175], [1.307, 2.973, 11.471], [6.526, 0.301, 12.011], [0.913, 2.537, 9.948], [2.357, 2.89, 5.668], [7.855, 9.725, 9.993], [8.507, 7.08, 12.939], [6.804, 4.389, 6.38], [0.856, 6.654, 13.72], [1.598, 4.3, 7.677], [3.686, 0.807, 12.228], [5.981, 8.136, 6.418], [5.415, 6.491, 11.904], [1.528, 5.65, 5.467], [4.935, 10.378, 11.623], [9.491, 1.085, 6.587], [6.07, 3.75, 9.399], [8.904, 10.156, 6.136], [3.611, 9.394, 7.913], [0.962, 7.053, 6.148], [7.898, 9.885, 15.541], [9.962, 8.361, 10.382], [7.528, 7.223, 9.938], [0.838, 10.471, 9.913], [6.291, 5.126, 10.238], [7.812, 9.891, 11.62], [2.2, 0.416, 12.884], [8.875, 8.168, 7.861], [4.966, 9.235, 8.804], [0.256, 5.11, 8.181], [2.105, 7.485, 14.331], [10.39, 5.37, 11.372], [3.306, 9.262, 6.314], [0.143, 9.676, 11.111], [4.923, 10.334, 9.983], [8.444, 2.309, 6.367], [2.635, 6.663, 24.471], [2.586, 0.362, 20.95], [2.631, 1.414, 24.474], [7.94, 5.707, 18.899], [6.133, 9.103, 24.53], [6.154, 2.88, 20.613], [4.38, 1.453, 22.52], [9.703, 1.392, 16.002], [9.634, 5.292, 23.0], [4.384, 2.706, 24.104], [0.884, 7.955, 24.101], [9.64, 4.299, 19.105], [7.882, 7.956, 24.101], [6.121, 5.594, 20.837], [0.93, 6.967, 20.39], [9.643, 0.366, 20.78], [7.882, 1.456, 22.519], [0.884, 2.705, 24.102], [0.846, 1.665, 20.351], [2.634, 9.104, 24.533], [1.306, 8.232, 18.697], [0.885, 4.177, 22.714], [0.879, 1.455, 22.518], [2.634, 3.855, 24.531], [9.632, 6.66, 24.472], [7.881, 6.706, 22.517], [5.44, 2.458, 15.516], [2.691, 9.605, 19.386], [6.132, 6.662, 24.472], [9.634, 3.851, 24.525], [2.659, 8.115, 20.805], [2.636, 0.042, 23.005], [4.62, 4.059, 16.16], [6.133, 1.413, 24.474], [6.133, 5.292, 23.001], [4.331, 5.652, 18.891], [9.685, 5.556, 20.847], [7.928, 6.933, 20.477], [4.416, 1.807, 20.428], [7.883, 9.429, 22.714], [6.133, 0.042, 23.004], [9.634, 9.1, 24.525], [6.134, 3.854, 24.528], [7.913, 1.686, 20.394], [4.381, 6.703, 22.515], [7.843, 3.106, 18.756], [9.576, 8.017, 20.164], [4.482, 3.162, 18.677], [6.283, 8.108, 20.36], [4.383, 4.177, 22.714], [4.383, 7.954, 24.102], [1.15, 0.384, 18.792], [6.267, 4.706, 17.046], [7.884, 2.706, 24.102], [5.971, 9.702, 19.053], [6.142, 4.371, 19.153], [4.383, 9.427, 22.715], [2.603, 5.564, 20.795], [2.667, 4.282, 19.083], [4.399, 6.998, 20.377], [9.635, 0.042, 23.002], [0.887, 9.428, 22.715], [2.634, 5.292, 23.001], [7.883, 4.178, 22.713], [7.704, 0.463, 18.768], [4.287, 8.406, 18.818], [6.126, 0.324, 20.834], [7.412, 8.446, 17.789], [9.636, 2.858, 20.547], [9.634, 1.41, 24.474], [0.882, 6.703, 22.517], [2.635, 2.844, 20.51], [4.283, 0.418, 19.011], [8.077, 6.247, 16.348], [9.717, 9.562, 18.432], [6.0, 7.893, 15.689], [9.575, 4.424, 17.014], [7.322, 1.707, 16.618], [10.201, 9.905, 14.744], [0.525, 5.526, 14.853], [4.797, 4.042, 12.212], [4.421, 5.058, 14.494], [1.67, 6.86, 16.703], [1.965, 0.229, 14.455], [9.959, 7.622, 13.597], [2.674, 4.348, 16.915], [0.633, 3.141, 16.1], [4.658, 9.005, 12.346], [0.852, 3.09, 18.658], [10.226, 8.224, 16.424], [0.908, 5.639, 18.82], [4.66, 7.423, 13.846]]}, "structure_after_r2SCAN": {"cell_angstrom": [10.5, 10.5, 30.0], "elements": "O O O O Si O O Si O O O Si O O Si O O Si O O O O O O O O O O Si O Si O Si O O Si O Si O O O O Si O Si O O Si O O Si Si Si O O Si O O O O O Si Si O Si Si O Si Si Si O O O O O O O O O O Hf Hf Hf Hf Hf O Hf O O Hf Hf O O O O O O O O Hf O O O Hf Hf O Hf O O Hf Hf O Hf O O Hf O O O O O O Hf O O Hf Hf Hf O O Hf Hf Hf O Hf O O O O O O O O O O Ac La O O La La O La O Ac O O O La O O O O La", "tags": "01000010101100001000110010110110011101110110101010101000111111100011011021212121222121112212122222112212122111122221211112211211211122221111122111111111111111111111", "positions_angstrom": [[1.927, 1.31, 7.863], [7.775, 8.538, 12.353], [3.949, 4.829, 6.092], [0.362, 1.265, 5.742], [1.901, 1.433, 6.23], [4.692, 8.739, 5.607], [7.667, 6.538, 14.015], [2.369, 4.428, 6.222], [2.696, 3.792, 11.627], [0.579, 6.617, 7.665], [9.015, 6.074, 11.818], [6.073, 6.774, 10.386], [9.398, 4.539, 7.443], [5.057, 4.369, 8.292], [8.849, 8.543, 6.287], [2.846, 0.21, 5.715], [1.28, 1.716, 12.476], [0.757, 1.27, 8.979], [10.086, 7.746, 5.566], [2.122, 8.178, 6.086], [9.41, 10.471, 11.892], [0.055, 3.924, 11.971], [7.41, 8.107, 5.654], [7.438, 3.297, 8.668], [5.508, 2.804, 10.523], [5.612, 6.641, 6.901], [5.039, 7.764, 9.589], [1.379, 9.68, 12.192], [5.364, 5.053, 6.861], [1.096, 6.313, 12.098], [7.003, 9.642, 16.248], [6.166, 9.104, 7.726], [8.04, 3.655, 7.191], [6.104, 10.822, 16.883], [0.066, 5.284, 9.77], [8.599, 8.368, 9.438], [9.86, 1.13, 8.175], [1.318, 3.004, 11.478], [6.578, 0.389, 11.943], [0.907, 2.526, 9.969], [2.357, 2.89, 5.668], [7.883, 9.759, 9.935], [8.576, 7.203, 12.902], [6.804, 4.389, 6.38], [0.969, 6.874, 13.624], [1.598, 4.3, 7.677], [3.741, 0.943, 12.082], [5.981, 8.136, 6.418], [5.53, 6.571, 11.9], [1.528, 5.65, 5.467], [4.991, 10.496, 11.527], [9.491, 1.085, 6.587], [6.076, 3.768, 9.405], [8.904, 10.156, 6.136], [3.611, 9.394, 7.913], [0.962, 7.053, 6.148], [8.109, 10.39, 15.335], [9.984, 8.384, 10.381], [7.568, 7.235, 9.911], [0.89, 10.444, 9.856], [6.29, 5.166, 10.204], [7.853, 9.97, 11.554], [2.321, 0.478, 12.801], [8.875, 8.168, 7.861], [4.966, 9.235, 8.804], [0.256, 5.11, 8.181], [2.245, 7.716, 14.134], [10.429, 5.426, 11.371], [3.306, 9.262, 6.314], [0.183, 9.706, 11.078], [4.988, 10.412, 9.894], [8.444, 2.309, 6.367], [2.947, 7.275, 24.342], [2.901, 0.944, 20.821], [2.943, 2.026, 24.345], [8.228, 6.254, 18.782], [6.444, 9.715, 24.401], [6.433, 3.463, 20.505], [4.692, 2.065, 22.391], [10.026, 1.762, 15.971], [9.945, 5.904, 22.871], [4.695, 3.318, 23.975], [1.196, 8.567, 23.973], [9.927, 4.845, 19.021], [8.194, 8.568, 23.972], [6.428, 6.182, 20.713], [1.22, 7.56, 20.244], [9.953, 0.947, 20.65], [8.194, 2.068, 22.39], [1.195, 3.317, 23.974], [1.149, 2.235, 20.235], [2.945, 9.716, 24.404], [1.629, 8.798, 18.544], [1.196, 4.789, 22.585], [1.191, 2.067, 22.389], [2.945, 4.467, 24.402], [9.944, 7.272, 24.343], [8.192, 7.318, 22.388], [5.683, 2.87, 15.446], [2.999, 10.176, 19.256], [6.443, 7.274, 24.343], [9.945, 4.463, 24.396], [2.956, 8.707, 20.68], [2.947, 0.654, 22.876], [4.888, 4.45, 16.148], [6.444, 2.025, 24.345], [6.445, 5.904, 22.872], [4.63, 6.213, 18.769], [9.985, 6.156, 20.731], [8.235, 7.511, 20.344], [4.715, 2.377, 20.295], [8.194, 10.041, 22.585], [6.445, 0.654, 22.875], [9.945, 9.712, 24.396], [6.445, 4.466, 24.4], [8.212, 2.247, 20.27], [4.693, 7.315, 22.386], [8.135, 3.648, 18.688], [9.874, 8.596, 19.992], [4.771, 3.715, 18.534], [6.6, 8.686, 20.222], [4.694, 4.789, 22.586], [4.694, 8.566, 23.973], [1.466, 0.963, 18.672], [6.557, 5.163, 16.921], [8.195, 3.318, 23.974], [6.283, 10.269, 18.919], [6.452, 4.927, 19.036], [4.695, 10.039, 22.586], [2.904, 6.165, 20.669], [2.954, 4.852, 18.994], [4.704, 7.574, 20.238], [9.946, 0.654, 22.873], [1.199, 10.04, 22.586], [2.945, 5.904, 22.873], [8.194, 4.79, 22.584], [8.016, 1.021, 18.633], [4.596, 8.97, 18.698], [6.44, 0.907, 20.706], [7.711, 9.011, 17.641], [9.931, 3.436, 20.474], [9.945, 2.022, 24.346], [1.194, 7.315, 22.388], [2.95, 3.427, 20.416], [4.595, 0.986, 18.884], [8.426, 6.793, 16.266], [10.04, 10.149, 18.249], [6.271, 8.388, 15.585], [9.786, 4.836, 16.958], [7.665, 2.227, 16.483], [10.367, 10.297, 14.562], [0.681, 5.8, 14.81], [4.811, 4.176, 12.23], [4.544, 5.343, 14.433], [1.997, 7.368, 16.571], [2.231, 0.277, 14.377], [10.02, 7.797, 13.53], [2.928, 4.855, 16.851], [0.901, 3.62, 16.064], [4.648, 9.128, 12.228], [1.147, 3.651, 18.61], [10.472, 8.702, 16.286], [1.192, 6.2, 18.7], [4.963, 7.647, 13.818]]}, "run_times": ["melt and quench of 2 cells with the learned potential PET-MAD, 64 runs (164 atoms): 1,995 to 6,386 s each on 4 vCPUs (AMD EPYC, Intel Xeon).", "r²SCAN relaxation, 128 runs (164 atoms): 280 to 3,078 s each on 16 vCPUs (AMD EPYC, Intel Xeon).", "HSE06 single point, 4 runs (164 atoms): 790 to 1,304 s each on 16 vCPUs (AMD EPYC, Intel Xeon)."]}